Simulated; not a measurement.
{"formula": "Zn3MoN4", "space_group": "Pmn2_1", "property": "a calculation that gave no result", "of": {"calculation": "a search for hops corrected by DFT", "settings": {"ion": "Zn", "by": "interstitial", "directions": 3}}, "method": {"name": "a search for hops corrected by DFT, for the crystal as relaxed in r²SCAN", "program": "UPET 0.3.1, and the DFT code"}, "notes": ["The remaining notes are on the crystal's structure and ground state.", "The gap in r²SCAN is typically 20 to 30% too narrow, by our tests."], "structure": {"cell": {"a": 6.499, "b": 5.622, "c": 5.297}, "sites": [["Zn", "2a", 0, 0.1669, 0], ["Zn", "4b", 0.2486, 0.3323, 0.4989], ["Mo", "2a", 0, 0.8299, 0.5001], ["N", "2a", 0, 0.1429, 0.6163], ["N", "2a", 0, 0.8289, 0.1505], ["N", "4b", 0.2368, 0.6735, 0.6158]], "relaxed_in": "r²SCAN", "starting_structure": "a calculated one from the Materials Project"}, "ground_state": {"method": "r²SCAN", "program": "dft", "energy_above_hull_meV_per_atom": 0, "magnetic_order": "none"}, "notes_on_the_results": {"notes": ["No barrier is given for interstitial Zn in all three directions, since what the learned potential takes for a saddle is, in DFT, lower than the place that it leads from, so the true saddle wasn't found. The search ran in the learned potential PET-MAD, in a supercell of 64 atoms that repeats every 10.1 Å, with the crystal's lattice held. The interstitial is made by adding Zn²⁺, against a uniform background charge. As the potential relaxes it, without DFT, the interstitial can rest in several forms. Form A is at (0.00, 0.47, 0.19), with 3 N at 1.91 to 1.98 Å, 1 Mo at 2.69 Å and 5 Zn at 2.39 to 2.56 Å. Form B, which is 0.04 eV higher, is at (0.00, 0.46, 0.80), with 3 N at 1.99 to 2.14 Å, 2 more N at 2.45 Å, 1 Mo at 2.68 Å and 5 Zn at 2.35 to 2.58 Å. Form C, which is 0.58 eV higher, is at (0.25, 0.01, 0.26), with 3 N at 1.99 Å, 2 Mo at 2.48 Å and 4 Zn at 2.44 to 2.53 Å. In r²SCAN, with the potential's correction for the cell's size, form B is the lowest, and form A is 0.03 eV higher and form C is 0.69 eV higher. Energies are counted from the interstitial's lowest form, and the potential's values, with the same correction for the cell's size, are in brackets. Those values, all of the potential's other figures below and the lengths of the hops come from structures that the potential relaxed and DFT didn't. The potential's figures are counted from its own lowest form, which it puts 0.04 eV below the one that is lowest in r²SCAN. The interstitial's hops calculated in r²SCAN are one from form B to form C, in which 2 atoms move together, by 2.31 and 1.97 Å, with its saddle at 0.60 eV (0.62); one from form A to form C, in which 2 atoms move together, by 2.28 and 1.99 Å, at 0.70 eV (0.60); one from form B to form C, in which 2 atoms move together, by 2.39 and 2.24 Å, at 0.72 eV (0.58); one from form B to form C, of 3.09 Å, at 0.74 eV (0.60). The potential's own energies, on structures that it relaxed and DFT didn't, give 0.60 eV. Taken as they stand, DFT's give a path in all three directions at 0.70 eV, which includes −0.01 eV for the cell's size, from structures that the potential relaxed and DFT didn't. That figure fails a check, so it may be far off, and doesn't count as a value. The path also needs 2 other kinds of hop, with lower saddles, which only the potential calculated. In the supercell the potential has 0.33 eV for the saddle that limits its own easiest path, and on the same structures, with no atom moved, a second potential, PET-OMat, has 0.28 eV."]}, "run_times": {"this_calculation": ["The learned potential PET-MAD, relaxations and nudged elastic bands for an interstitial's hops, then single points of the smaller cell in PET-OMat (65 atoms, at least 32 paths, minima and saddles relaxed again with 257 atoms): 2.8 h on 16 vCPUs (AMD EPYC).", "The learned potential PET-MAD, finite-difference Hessian to precondition DFT's steps, 7 runs (65 atoms): 59 to 72 s each on 4 vCPUs (AMD EPYC), summing to 7.8 min.", "r²SCAN single point, 15 runs (65 atoms, 1 k-point, charged cell): 14 to 20 s each on 4 vCPUs (AMD EPYC), summing to 4.0 min.", "Together these used 46 vCPU-hours."]}}